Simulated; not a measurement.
{"formula": "Li2In2SiS6", "space_group": "Cc", "property": "relaxed structure and ground state", "method": {"name": "vdW-DF2", "program": "VASP 6.6.1", "in_general": "The crystal is relaxed with density functional theory in VASP, a plane-wave PAW code, using vdW-DF2, a nonlocal van der Waals functional, with spin. DFT starts from a learned potential's guess (PET-MAD or PET-OMat) where that lies near the starting structure, and from the starting structure too where the guess goes far. A few collinear magnetic orders are tried wherever a moment survives, and the relaxation keeps the starting symmetry unless such an order lowers it. All this is at 0 K, for perfectly ordered crystals, without zero-point energy, spin–orbit coupling or a Hubbard U. VASP gives the energies, forces and stresses, and our own optimiser moves the atoms and the cell, with the stress corrected for the finite cutoff."}, "structure": {"cell": {"a": 12.493, "b": 7.177, "c": 12.499, "beta": 110.43}, "sites": [["Li", "4a", 0, 0.1052, 0], ["Li", "4a", 0.2056, 0.2914, 0.6583], ["In", "4a", 0.0197, 0.3977, 0.3081], ["In", "4a", 0.3413, 0.0708, 0.0022], ["Si", "4a", 0.2722, 0.2344, 0.2468], ["S", "4a", 0.0157, 0.2493, 0.4925], ["S", "4a", 0.1988, 0.2584, 0.0636], ["S", "4a", 0.2038, 0.0132, 0.7959], ["S", "4a", 0.2225, 0.4801, 0.3178], ["S", "4a", 0.391, 0.2356, 0.6162], ["S", "4a", 0.4554, 0.245, 0.3058]], "relaxed_in": "vdW-DF2", "starting_structure": "a measured one from the Crystallography Open Database", "before_relaxation": {"space_group": "Cc", "cell": {"a": 12.074, "b": 7.022, "c": 12.08, "beta": 110.06}, "sites": [["Li", "4a", 0, 0.0979, 0], ["Li", "4a", 0.2106, 0.3069, 0.6538], ["In", "4a", 0.0235, 0.402, 0.3089], ["In", "4a", 0.3443, 0.0703, 0.0039], ["Si", "4a", 0.2761, 0.2326, 0.2491], ["S", "4a", 0.0171, 0.2553, 0.4912], ["S", "4a", 0.2023, 0.2611, 0.0637], ["S", "4a", 0.2066, 0.0141, 0.7994], ["S", "4a", 0.2287, 0.4776, 0.3252], ["S", "4a", 0.397, 0.2287, 0.6183], ["S", "4a", 0.4616, 0.2431, 0.3035]]}}, "values": {"volume_Å3_per_atom": 23.87, "density_g_per_cm3": 2.93, "formation_energy_eV_per_atom": -0.964, "band_gap_eV": 1.72, "least_direct_gap_eV": 1.72, "magnetic_order": "none"}, "measured": ["Measured at an unlisted temperature: a = 12.074 Å, b = 7.022 Å, c = 12.080 Å and β = 110.06° (Yin et al., Inorganic Chemistry, 2012; COD 4329223). The relaxed volume is 9.2% larger. In the measured cell, the relaxed fractional coordinates put every atom within 0.13 Å of its measured place."], "notes_on_the_results": {"notes": ["Relaxed Li₂In₂SiS₆: space group Cc, 22 atoms in the primitive cell, 23.87 Å³ per atom, 2.93 g/cm³", "Neighbours: Li1 and Li2 have 4 S at 2.53 to 2.64 Å [LiS₄, with angles of 89 to 122°]. In1 and In2 have 4 S at 2.56 to 2.62 Å [InS₄, with angles of 94 to 119°]. Si has 4 S (2 at 2.15 and 2 at 2.16 Å) [SiS₄ tetrahedron, angles 105 to 114°]. S1 and S5 have 2 In at 2.56 to 2.58 Å and 2 Li at 2.56 to 2.58 Å. S2, S3, S4 and S6 have 1 Si at 2.15 to 2.16 Å, 1 In at 2.56 to 2.62 Å and 1 Li at 2.53 to 2.64 Å. The shortest Li–Si distance is 3.59 Å, In–Si 3.65 Å, In–In 3.83 Å, Li–Li 3.88 Å and Li–In 3.89 Å.", "DFT ends in this structure both from the starting structure and from a learned potential's guess.", "Formation energy: −0.964 eV per atom, from bcc Li (space group Im-3m), tetragonal In (space group I4/mmm), Si (space group Fd-3m) and orthorhombic S₈ (space group Fddd).", "Magnetism: no moments survive from a start with parallel spins.", "Band gap (vdW-DF2): 1.72 eV, direct, at Γ."]}, "run_times": {"this_calculation": ["The learned potential PET-MAD, first guess at the structure, which DFT may not use (22 atoms): 13 s on 4 vCPUs (AMD EPYC).", "VASP, vdW-DF2 single point, 3 runs (22 atoms): from 98 s (15 k-points, spin-polarised, light settings) to 3.1 min (50 k-points) on 32 vCPUs, summing to 6.7 min.", "The learned potential PET-OMat, finite-difference Hessian to precondition DFT's relaxation, 2 runs (22 atoms): 14 to 15 s each on 4 vCPUs (AMD EPYC).", "VASP, vdW-DF2 relaxation, 2 runs (22 atoms): 4.5 min (9 k-points, 6 steps) and 15 min (15 k-points, 4 steps) on 32 vCPUs (AMD EPYC).", "VASP, vdW-DF2 single point with band energies (22 atoms, 24 k-points, bands at 59 k-points): 7.5 min on 32 vCPUs (AMD EPYC).", "Together these used 18 vCPU-hours."]}}